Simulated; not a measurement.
{"formula": "La2Pd3GaAl4", "space_group": "P-4m2", "property": "plasma frequency and Fermi velocity", "method": {"name": "r²SCAN", "program": "The DFT code and BoltzTraP2 26.3.1", "known_error": "In our tests on 28 metals, its plasma frequencies missed the measured ones by 13% in the median and were mostly too high, most of all in the magnets Fe and FeSn, at 1.7 and 2.6 times the measured."}, "notes": ["BoltzTraP2 interpolated the bands from 660 irreducible k-points. The sums over the Fermi surface are at 300 K, without spin–orbit coupling. The plasma frequency is Drude's, unscreened. All electrons are taken to have one mean free path λ, which isn't calculated. Correlations that make electrons heavier are left out."], "values": {"plasma_frequency_eV": 3.97, "rms_fermi_velocity_1e5_m_per_s": 4.39, "resistivity_times_mean_free_path_1e-16_ohm_m2": 15.1, "lowest_plasma_frequency_eV": 2.24, "highest_plasma_frequency_eV": 4.59, "resistivity_times_mean_free_path_along_best_axis_1e-16_ohm_m2": 11.6, "resistivity_times_mean_free_path_along_worst_axis_1e-16_ohm_m2": 38.2}, "structure": {"cell": {"a": 4.388, "c": 10.338}, "sites": [["La", "2g", 0, 0.5, 0.2465], ["Pd", "1a", 0, 0, 0], ["Pd", "2g", 0, 0.5, 0.6243], ["Ga", "1b", 0.5, 0.5, 0], ["Al", "1c", 0.5, 0.5, 0.5], ["Al", "1d", 0, 0, 0.5], ["Al", "2g", 0, 0.5, 0.8658]], "relaxed_in": "r²SCAN", "starting_structure": "a calculated one from the Alexandria database"}, "ground_state": {"method": "r²SCAN", "program": "dft", "energy_above_hull_meV_per_atom": 47, "magnetic_order": "none"}, "notes_on_the_results": {"notes": ["The plasma frequency is 4.59 eV in the ab plane and 2.24 along c, with a root mean square of 3.97. On their own k-mesh, these sums have 0.62 states per eV and atom at the Fermi level.", "The resistivity times λ is 11.6 × 10⁻¹⁶ Ω m² in the ab plane and 38.2 along c, with a harmonic mean of 15.1."]}, "run_times": {"this_property": ["r²SCAN single point with band energies (10 atoms, 256 k-points, bands at 50 k-points): 23 s on 4 vCPUs (AMD EPYC).", "r²SCAN single point with band energies, 6 runs (10 atoms, 256 k-points): from 10 s (bands at 115 k-points) to 30 s (bands at 660 k-points) on 16 vCPUs (AMD EPYC), summing to 1.9 min.", "BoltzTraP2, band interpolation and Boltzmann transport, 4 runs (10 atoms, 8 bands): from 4 s (115 irreducible k-points) to 9 s (660 irreducible k-points) on 4 vCPUs (AMD EPYC), summing to 23 s.", "Together these used 34 vCPU-minutes."]}}